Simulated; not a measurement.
{"formula": "PtAl", "space_group": "P2_13", "property": "an error bar on a formation energy", "method": {"name": "BEEF-vdW's ensemble, starting from the crystal as relaxed in r²SCAN", "program": "VASP 6.6.1", "settings": {"compare": "elements"}, "run_in": "BEEF-vdW", "as_run": ["Energies in BEEF-vdW, by VASP. Each spread is one standard deviation over its ensemble of functionals, with the structures and densities held.", "The crystal was relaxed again in BEEF-vdW, without spin, as its ground state had no moments, and its volume grew by 3.1%."], "by_quantity": ["formation energy: BEEF-vdW, with its ensemble's spread"], "in_general": "The crystal, its elements and competing phases are relaxed in BEEF-vdW, which has an ensemble of variants (Wellendorff et al., 2012). All variants are GGAs with the same dispersion, so their spread misses shared errors. Of our 124 nonmagnetic compounds, 65% had a measured enthalpy within one spread. BEEF-vdW's formation enthalpies averaged 0.18 eV per atom too shallow for insulators, 0.12 for carbides, nitrides and borides, and about right for intermetallics. VASP gives the energies, their parts, forces and stresses, and ASE makes the ensemble's members from the parts. Our own scripts step the structures to their minima, take differences between phases, and work out the members' spread and shares."}, "notes": ["Energies in BEEF-vdW, by VASP. Each spread is one standard deviation over its ensemble of functionals, with the structures and densities held.", "It wasn't set against any competing phase."], "structure": {"cell": {"a": 4.879}, "sites": [["Pt", "4a", 0.0951, 0.0951, 0.0951], ["Al", "4a", 0.4059, 0.4059, 0.4059]], "relaxed_in": "r²SCAN", "starting_structure": "a calculated one from the Materials Project"}, "values": {"formation_energy_in_BEEF-vdW_in_eV_per_atom": -1.011, "spread_of_the_formation_energy_over_BEEF-vdW's_ensemble_in_eV_per_atom": 0.111}, "notes_on_the_results": {"notes": ["The crystal was relaxed again in BEEF-vdW, without spin, as its ground state had no moments, and its volume grew by 3.1%.", "Formation energy: −1.011 eV per atom, with a spread of 0.111, from fcc Pt (space group Fm-3m, ferromagnetic in BEEF-vdW, unlike the real metal) and fcc Al (space group Fm-3m)."], "on_the_method": {"uncertainty_of_the_calculation": {"formation energy": "0.11 eV per atom"}}}, "run_times": {"this_calculation": ["VASP, BEEF-vdW single point, 2 runs (8 atoms): 12 s (54 k-points, light settings) and 30 s (432 k-points) on 16 vCPUs.", "The learned potential PET-OMat, finite-difference Hessian to precondition DFT's relaxation (8 atoms): 7 s on 4 vCPUs (AMD EPYC).", "VASP, BEEF-vdW relaxation (8 atoms, 250 k-points, 3 steps): 85 s on 16 vCPUs (AMD EPYC).", "VASP, BEEF-vdW single point with its error ensemble, 3 runs: from 16 s (1 atom, 19×19×19 k-mesh) to 57 s (8 atoms, 432 k-points) on 16 vCPUs, summing to 1.7 min.", "Together these used 61 vCPU-minutes."]}}